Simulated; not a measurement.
{"formula": "PtO2", "space_group": "P6_3mc", "property": "spin–orbit splittings at the band edges", "method": {"name": "r²SCAN with spin–orbit coupling", "program": "dft", "known_error": "In our tests on 11 semiconductors with no atom heavier than tellurium, r²SCAN's split-off energies were typically 5% under the measured ones (in Carrier and Wei, arXiv:cond-mat/0403409), while its gaps are usually too narrow, and its spin splittings have had only one test against measurement (Sakano et al., arXiv:1205.3005)."}, "notes": ["The bands, and so the gap, were made self-consistent with spin–orbit coupling, with no atom moved.", "Coordinates of k are in the reciprocal axes of the conventional cell.", "The remaining notes are on the crystal's structure and ground state.", "In our tests on compounds of Rh, Ir, Pd, Pt or Au with oxygen or a halogen, the gap in r²SCAN+rVV10 was typically 30 to 50% narrower than HSE06's, which may itself be too wide."], "values": {"r²SCAN_gap_without_the_coupling_eV": 1.69, "r²SCAN_gap_with_the_coupling_eV": 1.7, "valence_top_at": "near k = (0.11, 0, 0)", "conduction_bottom_at": "near k = (0.33, 0, 0)", "valence_spin_splitting_meV": 34, "conduction_spin_splitting_meV": 3}, "measured": ["Measured on PtO2 (P-3m1): band gap 1.3 eV (film, optical).", "Measured on PtO2 (P-3m1): band gap 1.8 eV (nanostructure, quoted from Jin et al.)."], "structure": {"cell": {"a": 3.118, "c": 8.246}, "sites": [["Pt", "2b", "1/3", "2/3", 0], ["O", "2a", 0, 0, 0.1133], ["O", "2b", "1/3", "2/3", 0.387]], "relaxed_in": "r²SCAN+rVV10", "starting_structure": "a calculated one from the Materials Project"}, "ground_state": {"method": "r²SCAN+rVV10", "program": "dft", "energy_above_hull_meV_per_atom": 73, "magnetic_order": "none"}, "notes_on_the_results": {"notes": ["Without the coupling, neither edge is a threefold level that lies clear of the other bands, so no split-off energy is given.", "Spins at the valence edge: the band's two branches lie 34 meV apart. The edge is a valley away from the k-points at which time reversal makes them meet, so it has no linear coefficient. Of such points the band comes nearest to the edge at Γ, 39 meV lower, near which its branches part by 2αk, with α of 0.05 eV Å across [0 0 1] and next to nothing along it.", "Spins at the conduction edge: the band's two branches lie 3.0 meV apart. The edge is a valley away from the k-points at which time reversal makes them meet, so it has no linear coefficient. Of such points the band comes nearest to the edge at M, 377 meV higher, near which its branches part by 2αk, with α of 0.11 eV Å along [2 1 0], 0.06 along [0 1 0], and next to nothing at right angles to both.", "The remaining notes are on the crystal's structure and ground state.", "The crystal lies 73 meV per atom above another structure of this formula, a measured one (COD 1530633) in space group Pnnm."]}, "run_times": {"this_property": ["r²SCAN single point, 2 runs (6 atoms): 5 s (192 k-points) and 7 s (720 k-points) on 4 vCPUs (AMD EPYC).", "r²SCAN single point with band energies, 3 runs (6 atoms, 192 k-points): from 6 s (bands at 30 k-points) to 8 s (bands at 89 k-points) on 4 vCPUs (AMD EPYC), summing to 20 s.", "r²SCAN+SOC single point with band energies (6 atoms, 192 k-points, with a search for the band edges over many further k-points): 10 s on 16 vCPUs (AMD EPYC).", "Together these used 4.8 vCPU-minutes."]}}